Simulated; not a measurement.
{"formula": "KZnB3O6", "space_group": "P-1", "property": "lattice thermal conductivity", "of": {"temperature_K": 300}, "method": {"name": "the phonons' Boltzmann equation with three-phonon, four-phonon and isotope scattering, and wave-like tunnelling between branches, on forces from r²SCAN", "program": "The DFT code, and phono3py 4.13, with our own scripts for the force constants, the four-phonon rates and the isotopes' scattering", "known_error": "In our test of r²SCAN near 300 K on 44 crystals that are bonded in three dimensions, it lay typically 13% above single crystals' measured values and 50% above polycrystals', and one in ten was off by a factor of 2. Our first tests had four-phonon rates from the quartic constants alone. With this record's method, on r²SCAN's or r²SCAN+rVV10's forces from the DFT code, 68 crystals' conductivities near 300 K lay a median of 12% above their measured values, and missed them by a factor of 1.3 on average. Most of those have no molecular ion."}, "notes": ["The conductivity is a mean over directions, for the perfect lattice as it is at 0 K, whether or not that survives to this temperature.", "The force constants were fitted to the forces in 142 randomly displaced supercells, with Born charges found by perturbation theory with r²SCAN.", "The strongest bonds set the cubic forces' share, which says little of a loosely held atom.", "The carriers' medians are weighted by the heat that each mode carries, and that of the free path needn't be the product of the other two. These medians follow whichever modes still carry the heat, so more scattering can raise them.", "The carriers' speed along a direction is only its part that way, and the figures that name no direction are of the mean.", "Branches are counted from the lowest at each wavevector.", "The phonons' mesh has 343 wavevectors, and a listed mode's share of the heat is that of all its equivalent wavevectors together. The modes nearest Γ also stand for the longer waves that the mesh misses, so their shares, and those of the lowest frequencies, depend on the mesh.", "Tunnelling between branches is in the conductivity, and is left out of the shares of the heat and of the medians.", "An element's sites are numbered in the order in which the structure lists them.", "Wavevectors q are in the reciprocal axes of the conventional cell.", "The remaining notes are on the crystal's structure and ground state.", "The gap in r²SCAN is typically 20 to 30% too narrow, by our tests."], "structure": {"cell": {"a": 6.737, "b": 6.927, "c": 7.058, "alpha": 63.16, "beta": 72.05, "gamma": 68.97}, "sites": [["K", "2i", 0.2413, 0.2049, 0.4212], ["Zn", "2i", 0.1733, 0.8522, 0.1284], ["B", "2i", 0.2033, 0.3165, 0.8331], ["B", "2i", 0.2555, 0.6805, 0.5662], ["B", "2i", 0.4039, 0.5055, 0.9057], ["O", "2i", 0.1292, 0.1389, 0.8815], ["O", "2i", 0.1761, 0.4931, 0.6342], ["O", "2i", 0.2198, 0.8513, 0.3798], ["O", "2i", 0.3032, 0.3276, 0.9675], ["O", "2i", 0.3585, 0.5832, 0.0841], ["O", "2i", 0.3617, 0.6862, 0.7013]], "relaxed_in": "r²SCAN", "starting_structure": "a measured one from the Crystallography Open Database"}, "values": {"conductivity_W_per_m_K": 2.7, "conductivity_by_axis_W_per_m_K": {"a": 2.8, "b": 3.1, "c": 3.2}, "principal_conductivities_W_per_m_K": [1.5, 2.9, 3.8], "isotopically_pure_conductivity_W_per_m_K": 2.8, "conductivity_in_100_nm_grains_W_per_m_K": 2.1, "conductivity_by_axis_within_one_100_nm_grain_W_per_m_K": {"a": 2.2, "b": 2.3, "c": 2.5}, "frequency_below_which_heat_is_carried_in_100_nm_grains_cm-1": {"50%": 59, "90%": 161}, "percent_of_heat_by_the_lowest_three_branches_in_100_nm_grains": 68, "lattice_thermal_diffusivity_mm2_per_s": 1.4, "isochoric_heat_capacity_MJ_per_m3_K": 2.01, "heat_carriers": {"median_free_path_nm": 25, "median_speed_km_per_s": 2.8, "median_lifetime_ps": 6.8, "percent_of_heat_capacity_that_carries_half_the_heat": 0.68}, "heat_carriers_along_the_best_direction": {"median_speed_km_per_s": 2.4, "median_lifetime_ps": 6.8, "percent_of_heat_capacity_that_carries_half_the_heat": 0.37}, "heat_carriers_along_the_worst_direction": {"median_speed_km_per_s": 1.5, "median_lifetime_ps": 7.7, "percent_of_heat_capacity_that_carries_half_the_heat": 0.47}, "frequency_below_which_heat_is_carried_cm-1": {"50%": 51, "90%": 134}, "percent_of_heat_by_frequency_cm-1": {"0 to 40": 34, "40 to 60": 28, "60 to 80": 14, "80 to 100": 8, "100 to 120": 5, "120 to 140": 2, "140 to 160": 2, "160 to 180": 2, "180 to 200": 1, "over 200": 5}, "percent_of_heat_by_branch": {"1": 22, "2": 36, "3": 18, "4": 4, "5": 3, "6": 2, "7 to 66": 15}, "modes_that_carry_the_most_heat": [{"branch": 3, "at": "q = (1/7, 0, 0)", "equivalent_wavevectors": 2, "frequency_cm-1": 34, "speed_km_per_s": 6.5, "lifetime_ps": 14, "percent_of_heat": 4.0}, {"branch": 2, "at": "q = (0, 1/7, 0)", "equivalent_wavevectors": 2, "frequency_cm-1": 30, "speed_km_per_s": 4.2, "lifetime_ps": 29, "percent_of_heat": 3.4}, {"branch": 2, "at": "q = (0, 0, 1/7)", "equivalent_wavevectors": 2, "frequency_cm-1": 31, "speed_km_per_s": 4.5, "lifetime_ps": 25, "percent_of_heat": 3.3}, {"branch": 2, "at": "q = (1/7, 0, 0)", "equivalent_wavevectors": 2, "frequency_cm-1": 25, "speed_km_per_s": 3.7, "lifetime_ps": 36, "percent_of_heat": 3.2}, {"branch": 3, "at": "q = (0, 0, 1/7)", "equivalent_wavevectors": 2, "frequency_cm-1": 51, "speed_km_per_s": 7.2, "lifetime_ps": 7.9, "percent_of_heat": 2.7}, {"branch": 1, "at": "q = (0, 1/7, 0)", "equivalent_wavevectors": 2, "frequency_cm-1": 22, "speed_km_per_s": 2.8, "lifetime_ps": 45, "percent_of_heat": 2.4}, {"branch": 2, "at": "q = (0, 1/7, 1/7)", "equivalent_wavevectors": 2, "frequency_cm-1": 29, "speed_km_per_s": 3.5, "lifetime_ps": 27, "percent_of_heat": 2.2}, {"branch": 2, "at": "q = (1/7, 1/7, 1/7)", "equivalent_wavevectors": 2, "frequency_cm-1": 42, "speed_km_per_s": 4.6, "lifetime_ps": 14, "percent_of_heat": 2.0}], "heat_capacity_weighted_anharmonic_linewidth_percent_of_frequency": 2.4, "cubic_forces_at_classical_thermal_displacements_percent_of_harmonic": 13, "four_phonon_percent_of_heat_carrying_phonons_scattering": 7, "tunnelling_percent_of_conductivity": 12}, "ground_state": {"method": "r²SCAN", "program": "dft", "energy_above_hull_meV_per_atom": 6, "magnetic_order": "none"}, "notes_on_the_results": {"notes": ["The isotopes' scattering is by Tamura's formula, with each atom's density of modes from our own sum over 15,151 wavevectors, in place of phono3py's widths.", "The four-phonon rates are our own sum of the golden rule. Beside the quartic constants, their amplitude has the cubic ones in second order, which cancel much of the quartic term where stiff bonds swing.", "Resonances, which the three-phonon rates already count, are subtracted from the four-phonon ones, and a rate that then falls below zero is set to zero.", "The direction of the lowest principal value lies 29° from the normal to b and c.", "The conductivity would be 7% higher without four-phonon scattering, and unchanged in the relaxation-time approximation.", "Our own correction for the longest sound waves, which phono3py's mesh samples poorly, gives 16% of the conductivity.", "The grains' walls are taken to scatter every phonon. The conductivity in grains includes 0.34 W/(m K) of tunnelling, which was calculated again with the walls' scattering added to the modes' widths. The values by axis within one grain include tunnelling.", "Tunnelling isn't calculated again for the mean values without four-phonon scattering and with one isotope of each element, but is held at 0.34 W/(m K).", "By the fitted force constants, the lowest optical mode at Γ is 68 cm⁻¹, with 50% of its kinetic energy on O (25% on O4), 22% on Zn, 16% on K and 13% on B; and the lowest mode of the waves that double the cell, at q = (1/2, 1/2, 0), is 43 cm⁻¹, with 45% of its kinetic energy on O (21% on O3) and 43% on Zn. A mode can be low because its atoms are heavy, so these shares needn't show which atom is held most loosely.", "A separate calculation of its harmonic spectrum, by frozen waves, found no imaginary mode at its own wavevectors."]}, "run_times": {"this_property": ["Drawing of randomly displaced supercells: 6 s on 4 vCPUs (AMD EPYC).", "r²SCAN single point, 108 runs: from 6 s (88 atoms, 4 k-points) to 17 s (110 atoms, 2×2×2 k-mesh) on 16 vCPUs (AMD EPYC), summing to 18 min.", "r²SCAN single point, 38 runs: from 12 s to 18 s (both of those: 66 atoms, 4 k-points) on 4 vCPUs (AMD EPYC), summing to 10 min.", "r²SCAN DFPT permittivity and Born charges with their ground state (22 atoms, 48 k-points, further k-points of its own for the field's response): 17 s on 16 vCPUs (AMD EPYC).", "phono3py and our own script, phonon Boltzmann transport with three-phonon scattering and randomly sampled four-phonon processes, after a fit of force constants to given forces (22 atoms, 343 three-phonon q-points): 20 min on 16 vCPUs (AMD EPYC).", "Together these used 11 vCPU-hours."]}}